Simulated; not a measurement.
{"formula": "SrBeAsF", "space_group": "P4/nmm", "property": "Bader charges", "method": {"name": "r²SCAN, with Bader's analysis of the density", "program": "our DFT code", "known_error": "In our tests on over 100 crystals, our DFT code's and VASP's mean charges of an element differed by 0.01 e in the median, and by about 0.3 e at most, in perchlorates, where our DFT code's match a calculation with all the electrons."}, "notes": ["A Bader charge is not an oxidation state: in a salt it's usually smaller, and in an alloy it also counts how the atoms share the space.", "Our own script averages the atoms' charges, and gives any maximum of the density on a bond between two like atoms of a non-metal or metalloid to those atoms.", "The remaining notes are on the crystal's structure and ground state.", "The gap in r²SCAN is typically 20 to 30% too narrow, by our tests."], "values": {"mean_charges_e": {"Sr": 1.6, "Be": 1.57, "As": -2.31, "F": -0.86}, "mean_basin_volumes_Å3": {"Sr": 17.0, "Be": 2.8, "As": 35.8, "F": 13.7}}, "structure": {"origin_choice": 2, "cell": {"a": 3.919, "c": 9.031}, "sites": [["Sr", "2c", 0.25, 0.25, 0.3371], ["Be", "2a", 0.75, 0.25, 0], ["As", "2c", 0.25, 0.25, 0.8551], ["F", "2b", 0.75, 0.25, 0.5]], "relaxed_in": "r²SCAN", "starting_structure": "a calculated one, made by putting other elements into a structure from the Materials Project or the Crystallography Open Database and relaxing it with the learned potential PET-OMat"}, "ground_state": {"method": "r²SCAN", "program": "our DFT code", "energy_above_hull_meV_per_atom": 0, "magnetic_order": "none"}, "run_times": {"this_property": ["Our DFT code, r²SCAN single point with Bader charges (8 atoms, 256 k-points): 7 s on 4 vCPUs (AMD EPYC)."]}}